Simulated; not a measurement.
{"formula": "Ba2MnMoO6", "space_group": "Fm-3m", "property": "band gap and magnetic moments under pressure", "method": {"name": "r²SCAN+U (U = 1.7 eV on Mn and 2.7 eV on Mo), from cells of slightly less and more volume with the shape and atoms relaxed, at 0 K", "program": "dft", "known_error": "In our tests of r²SCAN on nine mostly stiff crystals without moments, the gap's dE/d ln V was on average 1.0 eV from the measured one and its dE/dP 7 meV per GPa, though a soft crystal's error per GPa can be many times that, and those tests say nothing of a magnet's slopes."}, "notes": ["The remaining notes are on the crystal's structure and ground state.", "In our tests on oxides of divalent Mn or Ni, the gap in r²SCAN with a U was mostly too narrow, by up to 1.8 eV.", "r²SCAN+U can choose the wrong magnetic order, or give one to a crystal that really has none."], "structure": {"cell": {"a": 8.202}, "sites": [["Ba", "8c", 0.25, 0.25, 0.25], ["Mn", "4a", 0, 0, 0], ["Mo", "4b", 0.5, 0.5, 0.5], ["O", "24e", 0.2653, 0, 0]], "relaxed_in": "r²SCAN+U (U = 1.7 eV on Mn and 2.7 eV on Mo)", "starting_structure": "a measured one from the Crystallography Open Database"}, "values": {"gap_slope_with_pressure_meV_per_GPa": -50.3, "gap_slope_with_log_volume_eV": 6.71, "least_direct_gap_slope_with_log_volume_eV": 6.71, "log_moment_slope_with_log_volume": 0.13, "hydrostatic_bulk_modulus_GPa": 133}, "ground_state": {"method": "r²SCAN+U", "program": "dft", "energy_above_hull_meV_per_atom": 0, "band_gap_eV": 1.53, "magnetic_order": "antiferromagnetic"}, "notes_on_the_results": {"notes": ["With 2% less and more volume (steps of 0.02 in ln V), and the shape and atoms relaxed, in the same magnetic order, the pressure changes by +2.79 and −2.55 GPa, which is a bulk modulus of 133 GPa.", "The r²SCAN+U gap changes by −136 meV when squeezed and by +132 meV when stretched, so dE/d ln V is 6.71 eV and dE/dP is −50.3 meV per GPa.", "The gap stays direct, so the least direct gap has nearly the same slope.", "The integral of the spin density's size, which is 0.49 μB per atom, changes by −0.27% when squeezed and by +0.25% when stretched, so d ln m/d ln V is 0.13."]}, "run_times": {"this_property": ["r²SCAN+U relaxation in a fixed cell, 5 runs (20 atoms, 196 k-points, spin-polarised): from 17 s (1 step) to 58 s (2 steps) on 16 vCPUs, summing to 3.5 min.", "r²SCAN+U single point with band energies, 3 runs (20 atoms, 196 k-points, bands at 21 k-points, spin-polarised): 13 to 31 s each on 16 vCPUs, summing to 60 s.", "Together these used 71 vCPU-minutes."]}}